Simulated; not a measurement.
{"formula": "ZnS", "space_group": "P6_3mc", "property": "band gap", "method": {"name": "HSE06, without phonons or spin–orbit coupling, but for the values that name the coupling", "program": "dft", "known_error": "In our tests on 150 semiconductors to which it gave 1 to 4 eV, HSE06 missed the measured gap by 0.3 eV on average, and was up to about 1 eV too narrow in ionic ones."}, "structure": {"cell": {"a": 3.811, "c": 62.244}, "sites": [["Zn", "2a", 0, 0, 0], ["Zn", "2a", 0, 0, 0.15], ["Zn", "2a", 0, 0, 0.2999], ["Zn", "2b", "1/3", "2/3", 0.05], ["Zn", "2b", "1/3", "2/3", 0.1999], ["Zn", "2b", "1/3", "2/3", 0.3499], ["Zn", "2b", "1/3", "2/3", 0.45], ["Zn", "2b", "1/3", "2/3", 0.6], ["Zn", "2b", "1/3", "2/3", 0.7499], ["Zn", "2b", "1/3", "2/3", 0.9], ["S", "2a", 0, 0, 0.0375], ["S", "2a", 0, 0, 0.1874], ["S", "2a", 0, 0, 0.3374], ["S", "2b", "1/3", "2/3", 0.0875], ["S", "2b", "1/3", "2/3", 0.2374], ["S", "2b", "1/3", "2/3", 0.3874], ["S", "2b", "1/3", "2/3", 0.4875], ["S", "2b", "1/3", "2/3", 0.6375], ["S", "2b", "1/3", "2/3", 0.7874], ["S", "2b", "1/3", "2/3", 0.9375]], "relaxed_in": "r²SCAN", "starting_structure": "a calculated one from the Materials Project"}, "values": {"band_gap_eV": 3.38, "gap_type": "direct", "valence_top_at": "Γ", "conduction_bottom_at": "Γ", "least_direct_gap_eV": 3.38, "band_gap_with_spin_orbit_eV": 3.36}, "measured": ["Measured on ZnS (phase not stated): band gap 3.6 eV (bulk).", "Measured on ZnS (zinc blende, F-43m): band gap 3.7 eV.", "Measured on ZnS (sphalerite, F-43m): band gap 3.6 eV (at Γ).", "Measured on ZnS (zincblende, F-43m): band gap 3.68 eV (300 K).", "Measured on ZnS (phase not stated): band gap 3.7 eV (298 K)."], "ground_state": {"method": "r²SCAN", "program": "dft", "energy_above_hull_meV_per_atom": 0, "band_gap_eV": 2.71, "magnetic_order": "none"}, "notes_on_the_results": {"notes": ["The gap with spin–orbit coupling is HSE06's, less the 0.02 eV that the coupling takes from the gap in r²SCAN on this structure."]}, "run_times": {"this_property": ["HSE06 single point with band energies (40 atoms, 36 k-points, bands at 1 k-point): 3.0 min on 32 vCPUs (AMD EPYC).", "r²SCAN+SOC single point with band energies (40 atoms, 36 k-points, with a search for the band edges over many further k-points): 3.0 min on 16 vCPUs (AMD EPYC).", "Together these used 2.4 vCPU-hours.", "Of these, the runs added for a study of the band edges with spin–orbit coupling (methods run: r²SCAN+SOC) used 47 vCPU-minutes.", "A calculation may also rest on runs that weren't added for it."]}}